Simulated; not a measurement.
{"formula": "MgS", "space_group": "F-43m", "property": "the band gap in the modified Becke–Johnson potential, a semilocal stand-in for a hybrid", "method": {"name": "the mBJ potential, starting from the crystal as relaxed in r²SCAN", "program": "VASP 6.6.1", "run_in": "mBJ", "in_general": "Tran and Blaha's potential (2009) is made for gaps. It is self-consistent on the ground state's structure and magnetic order, without spin–orbit coupling. In our tests against measured gaps, it erred by 0.2 eV without bias for 29 common s–p semiconductors, where r²SCAN was 0.55 too low. mBJ averaged 0.7 too low for wide-gap insulators, 0.4 for empty d shells and 1.3 for copper(I). Open d shells can be far off. VASP gives the potential and its levels, and our own scripts find the band edges.", "caveats": ["The authors of mBJ fitted its two parameters to the measured band gaps of 23 solids, and this crystal may have been among them."]}, "structure": {"cell": {"a": 5.663}, "sites": [["Mg", "4a", 0, 0, 0], ["S", "4c", 0.25, 0.25, 0.25]], "relaxed_in": "r²SCAN", "starting_structure": "a calculated one from the Open Quantum Materials Database"}, "values": {"band_gap_in_mBJ_in_eV": 5.11, "excess_of_the_least_direct_gap_over_the_band_gap_in_mBJ_in_eV": 0}, "notes_on_the_results": {"notes": ["Band gap in mBJ, by VASP, on the structure that r²SCAN gave: 5.11 eV, direct, at Γ.", "The potential's strength c, which follows from the cell's mean of |∇ρ|/ρ, is 1.26. Becke and Johnson's own potential has c = 1.", "Band gap in r²SCAN itself, by our DFT code in the ground state: 4.14 eV, direct, at Γ."]}, "run_times": {"this_calculation": ["VASP, mBJ ground state and band-edge search (2 atoms, 6×6×6 k-mesh): 26 s on 16 vCPUs (Intel Xeon)."]}}